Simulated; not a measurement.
{"formula": "AgCrF6", "space_group": "P-1", "property": "relaxed structure and formation energy", "method": {"name": "r²SCAN+U (U = 1 eV on Cr)", "program": "dft", "known_error": "On oxides and halides with a U in our tests, it missed measured formation enthalpies by 0.03 eV per atom and volumes by 1% on average. Its competing phases and elements may have used any of our builds. Put on one zero, their energies agreed within 0.13 meV per atom in nine of ten, but about one magnetic run in fifty ended in another state."}, "notes": ["The hull is built from a list of measured and predicted phases of these elements, in the same method. Most of those were relaxed by a learned potential and then loosely by DFT, which in a few left the potential's cell as it was.", "The energies of the metals with a U, and of O₂, F₂ and Cl₂, each have a shift that is fitted to measured formation enthalpies.", "In our tests on fluorides of Cr and Co, the method favoured the metal's higher valence by about 0.2 eV per metal atom, which bears on the energy above the hull.", "A label such as F1 counts that element's sites, in the structure's order.", "The formation energy is relative to fcc Ag, Cr's fitted energy and F₂'s fitted energy.", "r²SCAN+U can choose the wrong magnetic order, or give one to a crystal that really has none.", "With a U, an order of the d orbitals can distort a crystal far more than it really does."], "caution": "Some of these results are doubtful; see the notes after them.", "values": {"formation_energy_eV_per_atom": -2.159, "energy_above_hull_meV_per_atom": 0, "band_gap_eV": 0.71, "gap_is_direct": false, "least_direct_gap_eV": 0.73, "density_g_per_cm3": 4.41, "volume_Å3_per_atom": 12.9, "magnetic_order": "ferrimagnetic", "kind_of_order_is_decided_in_this_method": true, "net_moment_μB_per_formula_unit": 1.0, "dimensions_of_bonding": 3, "is_polar": false, "nearest_neighbours_Å": {"Cr–F": 1.78, "Ag–F": 2.1}, "neighbours": {"Ag": "6 F (2 at 2.10, 2 at 2.16 and 2 at 2.46 Å) [AgF₆ octahedron, uneven bonds, angles 84 to 96°]", "Cr": "6 F (2 at 1.78, 2 at 1.82 and 2 at 1.87 Å) [CrF₆ octahedron]", "F1": "1 Cr at 1.78 Å and 1 Ag at 2.46 Å (Cr–F–Ag 137°)", "F2": "1 Cr at 1.82 Å and 1 Ag at 2.16 Å (Cr–F–Ag 136°)", "F3": "1 Cr at 1.87 Å and 1 Ag at 2.10 Å (Cr–F–Ag 130°)"}, "shortest_distances_of_other_pairs_Å": {"Ag–Cr": 3.6}, "lowest_mixture_of_other_formulas": [{"formula": "CrF4", "space_group": "C2/c", "share_of_atoms": 0.625, "formation_energy_eV_per_atom": -2.607, "structure_is_from": "the Materials Project"}, {"formula": "AgF2", "space_group": "Pbca", "share_of_atoms": 0.375, "formation_energy_eV_per_atom": -1.342, "structure_is_from": "the Materials Project"}], "energy_above_that_mixture_meV_per_atom": -27}, "structure": {"cell": {"a": 4.902, "b": 5.03, "c": 5.399, "alpha": 113.91, "beta": 91.47, "gamma": 118.26}, "sites": [["Ag", "1a", 0, 0, 0], ["Cr", "1f", 0.5, 0, 0.5], ["F", "2i", 0.1423, 0.5944, 0.287], ["F", "2i", 0.2708, 0.1432, 0.7192], ["F", "2i", 0.4288, 0.1643, 0.2654]], "relaxed_in": "r²SCAN+U (U = 1 eV on Cr)", "before_relaxation": {"source": "a guess, made by putting other elements into a structure that a learned potential had relaxed, and scaling its cell", "space_group": "R-3", "cell": {"a": 5.242, "c": 13.989}, "sites": [["Ag", "3a", 0, 0, 0], ["Cr", "3b", 0, 0, 0.5], ["F", "18f", 0.0056, 0.3725, 0.2489]]}}, "notes_on_the_results": {"notes": ["DFT reaches this structure both by itself and after a learned potential has taken the relaxation's first steps. No distortion of lower symmetry was looked for, except any that an order of spins or orbitals brings, so the crystal may be unstable against one.", "The crystal's relaxation began in space group R-3 with 8 atoms in the primitive cell, and didn't keep that symmetry.", "Through its 6 F, Ag shares corners with 6 Cr. Through its 6 F, Cr shares corners with 6 Ag.", "No other structure of this formula was found to lie lower.", "Occupations of the d shells' natural orbitals, out of 1 for each spin, with U = 1 eV on Cr: Cr, majority 0.95, 0.93, 0.37, 0.32, 0.30 and minority 0.30, 0.27, 0.20, 0.15, 0.14.", "The electrons with a U may settle in several states, and this is the lowest that a search found in this cell. The orbitals with a U have less symmetry than the starting structure, and the atoms were free to follow.", "The band gap is indirect, from a point near k = (−0.6, 0.05, 0.34) to a point near k = (0.18, 0.18, 0.27). At their nearest, the two edges' k-points lie 0.29 Å⁻¹ apart. Both edges of the gap belong to the majority spin. The least direct gap within one spin lies at a point near k = (0.3, 0.08, −0.63). Here k is in the reciprocal axes of the conventional cell.", "The crystal has moments on Ag, which has no U, and in our tests on such compounds the gap in r²SCAN+U was typically a third of HSE06's."]}, "run_times": {"relaxation_and_ground_state": ["The learned potential PET-OMat, first guess at the structure, which DFT may not use (8 atoms): 10 s on 4 vCPUs (AMD EPYC).", "r²SCAN+U single point, 4 runs (8 atoms, spin-polarised): from 26 s (245 k-points, light settings) to 55 s (98 k-points) on 4 vCPUs (AMD EPYC), summing to 2.5 min.", "r²SCAN+U single point, 3 runs (spin-polarised, light settings): from 31 s (16 atoms, 160 k-points) to 86 s (32 atoms, 100 k-points) on 16 vCPUs (AMD EPYC), summing to 2.5 min.", "r²SCAN+U search for the lowest filling of the orbitals, 3 runs (spin-polarised, light settings): from 9 s (8 atoms, 3×3×3 k-mesh) to 53 s (32 atoms, 8 k-points) on 4 vCPUs (AMD EPYC), summing to 90 s.", "r²SCAN+U single point, 21 runs (8 atoms): from 7 s to 27 s (both of those: 98 k-points, spin-polarised) on 4 vCPUs (AMD EPYC), summing to 5.6 min.", "r²SCAN+U single point, 27 runs (spin-polarised): from 9 s (16 atoms, 90 k-points, light settings) to 2.4 min (32 atoms, 250 k-points) on 16 vCPUs (AMD EPYC), summing to 12 min.", "r²SCAN+U relaxation, 6 runs: from 12 s (8 atoms, 432 k-points, 8 steps) to 2.6 min (32 atoms, 112 k-points, spin-polarised, 14 steps) on 16 vCPUs (AMD EPYC), summing to 5.8 min.", "r²SCAN+U relaxation (8 atoms, 98 k-points, spin-polarised, 12 steps): 1.7 min on 4 vCPUs (AMD EPYC).", "r²SCAN+U single point with band energies, 3 runs (8 atoms, 432 k-points, spin-polarised): from 14 s (bands at 15 k-points) to 26 s (bands at 657 k-points) on 16 vCPUs (AMD EPYC), summing to 59 s.", "Together these used 6.5 vCPU-hours."]}}